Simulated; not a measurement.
{"formula": "Y2HfZrAs4", "space_group": "P2/m", "property": "orbital make-up of the electronic states", "method": {"name": "r²SCAN, with Löwdin's projections of the states", "program": "our DFT code", "known_error": "In our tests on 61 crystals, our DFT code and VASP agreed within 0.05 eV on a centre and 1 point on a share nine times in ten, but another choice of orbitals often changes a share by 10 to 60% of itself, and typically moves a centre by 0.1 eV, or by 0.3 for an early metal's d and 0.7 for a metal's p."}, "notes": ["Our DFT code projects the states on free atoms' orbitals, made orthogonal by Löwdin's method, and our own script averages over energy, so counts and shares are approximate.", "A shell's centre is the mean energy of the middle 80% of its filled states, over all its element's atoms, and its marks are the means around their 10% and 90% points. Its count includes its share of the bonds, so a formally empty shell has one too.", "Energies are from the Fermi level, and states are counted down to −17 eV. A shell may have gaps between its marks, so its centre is a mean and needn't be a level. Weight in a distant band can pull a mark far out, and the centre too.", "Densities of states are of both spins, and are converged to about 5%, except beside narrow peaks and in dips. Those at the Fermi level are averaged over about 0.1 eV, so beside a steep edge they take in its tail.", "The rest of the states lies in shells that aren't named, such as most elements' outer s, or in no orbital, as between the atoms. Most metals' empty p shells aren't projected on, so their neighbours' counts and shares take in part of that weight.", "The d shell of Y is wide enough to take in part of the neighbours' states, so its weight in the filled states and at the Fermi level can be too high.", "These states are calculated without spin–orbit coupling, which would split Hf 5d."], "structure": {"cell": {"a": 6.845, "b": 3.951, "c": 6.907, "beta": 109.25}, "sites": [["Y", "1a", 0, 0, 0], ["Y", "1e", 0.5, 0.5, 0], ["Hf", "1f", 0, 0.5, 0.5], ["Zr", "1g", 0.5, 0, 0.5], ["As", "2m", 0.2424, 0, 0.7334], ["As", "2n", 0.2529, 0.5, 0.265]], "relaxed_in": "r²SCAN", "starting_structure": "a calculated one from the Alexandria database"}, "values": {"filled_shells": {"Y 4d": {"electrons_per_atom": 2.1, "centre_eV": null, "lower_mark_eV": null, "upper_mark_eV": -1.0}, "Hf 5d": {"electrons_per_atom": 2.9, "centre_eV": null, "lower_mark_eV": null, "upper_mark_eV": -0.8}, "Zr 4d": {"electrons_per_atom": 2.9, "centre_eV": -3.23, "lower_mark_eV": null, "upper_mark_eV": -0.4}, "As 4s": {"electrons_per_atom": 1.5, "centre_eV": -11.6, "lower_mark_eV": -12.3, "upper_mark_eV": -10.6}, "As 4p": {"electrons_per_atom": 3.9, "centre_eV": -3.6, "lower_mark_eV": -5.2, "upper_mark_eV": -2.1}}, "states_at_the_fermi_level_per_eV_per_atom": 0.41, "mean_states_per_eV_per_atom_in_ranges_from_the_fermi_level": {"−1.5 to 0 eV": 0.19, "−0.3 to 0 eV": 0.35, "0 to 0.3 eV": 0.41, "0 to 1.5 eV": 0.51}, "shares_at_the_fermi_level_percent": {"Zr 4d": 34, "Hf 5d": 24, "Y 4d": 23, "As 4p": 14, "As 4s": 1, "the rest": 5}, "states_at_the_fermi_level_per_eV_per_atom_of_its_element": {"Y 4d": 0.38, "Hf 5d": 0.79, "Zr 4d": 1.11, "As 4s": 0.007, "As 4p": 0.11}}, "ground_state": {"method": "r²SCAN", "program": "our DFT code", "energy_above_hull_meV_per_atom": 22, "magnetic_order": "none"}, "notes_on_the_results": {"notes": ["Part of Y 4d lies far down, among the s bands, which pull its lower mark down to −9.9 eV, and can pull its centre too, which comes out at −3.67 eV, so neither is given as a value.", "Part of Hf 5d lies far down, among the s bands, which pull its lower mark down to −9.1 eV, and can pull its centre too, which comes out at −3.60 eV, so neither is given as a value.", "Part of Zr 4d lies far down, among the s bands, which pull its lower mark down to −8.0 eV, so that isn't given as a value.", "Within 1.5 eV of the Fermi level the density of states, per eV and atom and averaged over about 0.1 eV, is highest (0.90) at the upper end of that range. Within 1.5 eV of the Fermi level it is lowest (0.10) at −1.30 eV."]}, "run_times": {"this_property": ["Our DFT code, r²SCAN single point with density of states (8 atoms, 324 k-points, 1,700-point k-mesh for the density of states): 33 s on 16 vCPUs (AMD EPYC)."]}}